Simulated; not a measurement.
{"formula": "RbZnIn2Br5", "space_group": "I4/mcm", "property": "orbital make-up of the electronic states", "method": {"name": "r²SCAN+rVV10, with Löwdin's projections of the states", "program": "our DFT code", "known_error": "In our tests on 61 crystals, our DFT code and VASP agreed within 0.05 eV on a centre and 1 point on a share nine times in ten, but another choice of orbitals often changes a share by 10 to 60% of itself, and typically moves a centre by 0.1 eV, or by 0.3 for an early metal's d and 0.7 for a metal's p."}, "notes": ["Our DFT code projects the states on free atoms' orbitals, made orthogonal by Löwdin's method, and our own script averages over energy, so counts and shares are approximate.", "A shell's centre is the mean energy of the middle 80% of its filled states, over all its element's atoms, and its marks are the means around their 10% and 90% points. Its count includes its share of the bonds, so a formally empty shell has one too.", "In our tests against measurement (in arXiv:1505.05245 and arXiv:2007.11150), r²SCAN put the d states of Zn and Cd 1.6 to 3.2 eV too high.", "Energies are from the valence-band top, and states are counted down to −17 eV. A shell may have gaps between its marks, so its centre is a mean and needn't be a level. Weight in a distant band can pull a mark far out, and the centre too.", "The shares of the highest filled and the lowest empty state are means over any states that are degenerate with them. Those within 0.3 eV can differ, since a flatter band nearby can outweigh that state.", "The rest of the states lies in shells that aren't named, such as most elements' outer s, or in no orbital, as between the atoms. Most metals' empty p shells aren't projected on, so their neighbours' counts and shares take in part of that weight.", "These states are calculated without spin–orbit coupling, which would split Br 4p, In 5p and Rb 4p.", "The remaining notes are on the crystal's structure and ground state.", "The gap of a halide in r²SCAN+rVV10 is typically 25 to 35% too narrow, by our tests."], "structure": {"cell": {"a": 8.526, "c": 15.334}, "sites": [["Rb", "4a", 0, 0, 0.25], ["Zn", "4b", 0, 0.5, 0.25], ["In", "8h", 0.1528, 0.6528, 0], ["Br", "4c", 0, 0, 0], ["Br", "16l", 0.1569, 0.6569, 0.3476]], "relaxed_in": "r²SCAN+rVV10", "starting_structure": "a calculated one from the Alexandria database"}, "values": {"filled_shells": {"Rb 4p": {"electrons_per_atom": 6.0, "centre_eV": -10.33, "lower_mark_eV": -10.4, "upper_mark_eV": -10.3}, "Zn 3d": {"electrons_per_atom": 10.0, "centre_eV": -6.86, "lower_mark_eV": -7.0, "upper_mark_eV": -6.3}, "In 5s": {"electrons_per_atom": 1.9, "centre_eV": -2.59, "lower_mark_eV": -4.9, "upper_mark_eV": -0.4}, "In 5p": {"electrons_per_atom": 0.9, "centre_eV": null, "lower_mark_eV": null, "upper_mark_eV": -1.6}, "Br 4p": {"electrons_per_atom": 5.5, "centre_eV": -2.59, "lower_mark_eV": -4.6, "upper_mark_eV": -1.3}}, "shares_within_0.3_eV_of_the_valence_band_top_percent": {"Br 4p": 48, "In 5s": 47, "In 5p": 2, "the rest": 2}, "shares_within_0.3_eV_of_the_conduction_band_bottom_percent": {"In 5p": 62, "Br 4p": 12, "In 5s": 2, "the rest": 23}, "shares_of_the_highest_filled_state_percent": {"In 5s": 52, "Br 4p": 46, "the rest": 1}, "shares_of_the_lowest_empty_state_percent": {"In 5p": 62, "Br 4p": 16, "In 5s": 1, "the rest": 22}}, "ground_state": {"method": "r²SCAN+rVV10", "program": "our DFT code", "energy_above_hull_meV_per_atom": 0, "magnetic_order": "none"}, "notes_on_the_results": {"notes": ["Part of In 5p lies far down, among the s bands, which pull its lower mark down to −14.9 eV, and can pull its centre too, which comes out at −4.89 eV, so neither is given as a value.", "The highest energy at which Rb 4p holds most of the states is −10.27 eV, and the next band begins 3.30 eV above that."]}, "run_times": {"this_property": ["Our DFT code, r²SCAN+rVV10 single point with density of states (18 atoms, 4×4×4 k-mesh, 8×8×8 k-mesh for the density of states): 43 s on 16 vCPUs (Intel Xeon)."]}}